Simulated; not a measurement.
{"material": "amorphous Si₅₁P₂₆Li₂₃ oxide", "family": "silicate glasses and oxynitrides", "design": {"base": "Si", "second": "Li", "second_percent": 23, "third": "P", "third_percent": 26, "fourth": null, "fourth_percent": 0, "nitrogen": 0}, "nominal_atomic_percent": {"Li": 8.26, "O": 64.09, "P": 9.34, "Si": 18.31}, "method": "One cell of this glass, which learned potentials quenched from the melt and DFT then relaxed. One cell's values scatter about the glass's. Springs kept the hot anions from pairing. So fast a quench leaves more disorder than a real glass has, and the composition may really crystallise or unmix. VASP then calculated the cells in r²SCAN+rVV10 at one k-point, without spin. A cell counts as relaxed if no force is over 0.15 eV/Å. A learned potential proposes how the ions follow a strain or a field, and directions in which it slides are pinned. That can leave one cell's modulus a fifth too high. The moduli are Voigt's averages, an upper bound. Neighbours are counted within 1.32 times the cation's usual distance to its three nearest anions, and their means are over the cations. The mean bond length averages each kind of bond's median. The formation energy is from the elements' crystals and molecules, whose runs had their own cutoff and k-meshes, with no correction. The electrons' responses are plain r²SCAN's. The spectrum is of independent electrons on a finer mesh, with the empty bands raised by HSE06's shift. Tauc's line is fitted where α is 30,000 to 200,000 per cm, and no gap is given where it ends well below the cells' lowest transitions. The index is at 633 nm, from ε∞ in a finite field, with that spectrum's dispersion.", "check_against_measurements": {"summary": "Against measurements on dense films and bulk glasses of oxides and oxynitrides, this method's mean error, and its root-mean-square error in a change, were: density 1% low and 5% (45 cases); Young's modulus 18% low and 21% (29 cases); index 1% high and 3% (34 cases); dielectric constant κ 3% low and 37% (76 cases); Tauc gap 13% low and 23% (31 cases, and 1 with no value). Over amorphous materials of all sorts, they were 1% high and 2% for 50 bond lengths, and 1% high and 13% for 53 coordination numbers. No formation energy or thermal conductivity was compared.", "properties": {"density": {"bar": "met", "least_change_taken_as_resolved": "12%"}, "Young's modulus": {"bar": "missed, with an error in a change of 21% (23% among films), against a bar of 11% and 64% for predicting no change", "least_change_taken_as_resolved": "26%"}, "refractive index": {"bar": "missed, with an error in a change of 4.1% among films, against a bar of 3.5% and 19% for predicting no change", "least_change_taken_as_resolved": "7%"}, "dielectric constant κ": {"bar": "missed, with an error in a change of 37% (45% among films), against a bar of 15% and 90% for predicting no change", "least_change_taken_as_resolved": "45%"}, "Tauc gap": {"bar": "missed, with an error in a change of 23%, against a bar of 9% and 39% for predicting no change", "least_change_taken_as_resolved": "26%"}, "mean bond length": {"bar": "missed, with an error in a change of 2.7% among films, against a bar of 2% and 22% for predicting no change", "least_change_taken_as_resolved": "4%"}, "mean coordination number": {"bar": "missed, with an error in a change of 13% (15% among films), against a bar of 10% and 69% for predicting no change", "least_change_taken_as_resolved": "17%"}}}, "atoms_in_the_cell": {"Li": 8, "O": 67, "P": 10, "Si": 19}, "density_g_per_cm3": 2.328, "youngs_modulus_gpa": 60.087, "mean_coordination": 3.919, "mean_bond_length_angstrom": 1.677, "formation_energy_ev_per_atom": -2.688, "bulk_modulus_gpa": 36.828, "shear_modulus_gpa": 24.464, "failures": [], "structure_from_the_learned_potential": {"cubic_cell_side_angstrom": 11.175, "positions_angstrom": {"Li": [[3.688, 1.5, 10.06], [2.099, 3.379, 2.045], [7.724, 8.232, 7.388], [7.551, 10.534, 6.093], [4.557, 4.801, 9.849], [7.4, 8.851, 10.382], [6.628, 6.478, 0.95], [5.133, 8.188, 3.473]], "O": [[0.14, 9.091, 7.8], [1.172, 1.974, 5.624], [5.211, 5.283, 3.089], [10.969, 8.667, 1.541], [4.136, 9.639, 3.975], [7.888, 7.139, 10.974], [0.016, 6.798, 5.513], [5.202, 5.252, 0.416], [4.326, 3.075, 1.869], [8.972, 0.434, 2.414], [6.039, 4.903, 5.654], [6.883, 7.568, 2.983], [5.568, 2.783, 7.091], [8.199, 0.734, 10.037], [1.43, 4.576, 5.054], [8.972, 6.586, 6.763], [2.424, 6.563, 6.411], [3.868, 3.192, 8.969], [4.195, 10.257, 8.701], [0.911, 2.227, 1.406], [3.241, 3.361, 6.491], [9.783, 4.87, 5.039], [3.86, 7.715, 1.904], [8.172, 9.791, 0.831], [3.484, 5.623, 8.537], [7.226, 3.111, 10.387], [2.0, 10.821, 4.53], [6.696, 10.603, 2.754], [7.627, 4.436, 3.622], [9.088, 5.0, 9.93], [8.697, 9.294, 3.311], [10.929, 6.423, 2.886], [7.237, 4.491, 8.12], [8.978, 7.116, 4.315], [9.162, 2.711, 8.652], [6.535, 1.093, 0.853], [1.484, 7.012, 1.196], [5.489, 1.147, 9.672], [6.168, 8.428, 8.888], [2.34, 9.645, 1.058], [9.435, 2.562, 3.738], [10.611, 1.863, 10.624], [1.902, 1.14, 10.495], [5.934, 11.089, 6.95], [8.586, 0.502, 4.92], [0.758, 8.934, 10.307], [3.918, 8.315, 10.467], [2.257, 6.851, 3.865], [5.012, 9.935, 0.906], [10.932, 0.652, 3.805], [4.398, 0.766, 2.393], [8.804, 9.776, 7.236], [7.164, 8.652, 5.266], [10.382, 0.286, 8.576], [11.071, 10.915, 6.175], [1.379, 6.972, 8.645], [10.391, 6.415, 0.455], [2.866, 2.849, 3.816], [0.185, 11.082, 0.711], [7.954, 3.185, 5.916], [2.965, 5.164, 1.936], [9.999, 7.409, 9.324], [3.721, 1.182, 7.544], [5.579, 2.842, 4.058], [3.604, 10.294, 6.333], [4.123, 0.953, 4.753], [3.596, 8.021, 7.923]], "P": [[0.724, 1.352, 0.212], [4.12, 2.703, 7.611], [2.749, 6.735, 7.933], [9.688, 6.368, 5.505], [8.121, 10.269, 2.208], [3.549, 10.711, 4.792], [9.423, 0.999, 3.828], [11.133, 7.094, 1.603], [7.793, 8.137, 4.025], [4.553, 11.005, 7.412]], "Si": [[9.581, 1.348, 9.458], [0.739, 0.501, 5.109], [4.641, 8.677, 9.041], [6.728, 3.885, 6.734], [6.071, 4.386, 4.096], [5.612, 0.065, 1.65], [3.757, 8.934, 0.768], [9.216, 6.521, 10.45], [0.794, 9.607, 0.58], [8.186, 3.841, 9.305], [0.24, 8.102, 9.031], [4.3, 2.122, 3.315], [6.791, 1.504, 10.445], [4.532, 4.66, 1.695], [1.496, 6.186, 5.135], [10.26, 10.291, 7.446], [2.187, 3.162, 5.247], [8.701, 3.738, 4.593], [2.639, 6.694, 2.297]]}}, "structure_relaxed_by_dft": {"cubic_cell_side_angstrom": 11.202, "positions_angstrom": {"Li": [[3.671, 1.52, 10.07], [2.12, 3.374, 2.03], [7.731, 8.238, 7.373], [7.567, 10.554, 6.101], [4.558, 4.837, 9.871], [7.428, 8.875, 10.405], [6.676, 6.499, 0.993], [5.134, 8.202, 3.5]], "O": [[0.147, 9.11, 7.821], [1.172, 1.984, 5.619], [5.207, 5.292, 3.118], [11.002, 8.686, 1.542], [4.125, 9.667, 3.985], [7.922, 7.167, 11.008], [0.006, 6.806, 5.505], [5.233, 5.269, 0.432], [4.341, 3.085, 1.886], [8.994, 0.428, 2.432], [6.068, 4.919, 5.671], [6.903, 7.576, 2.983], [5.587, 2.802, 7.107], [8.202, 0.737, 10.061], [1.444, 4.596, 5.088], [8.99, 6.576, 6.754], [2.418, 6.614, 6.426], [3.873, 3.205, 8.973], [4.216, 10.286, 8.706], [0.898, 2.212, 1.416], [3.263, 3.348, 6.496], [9.799, 4.889, 5.007], [3.864, 7.736, 1.908], [8.202, 9.83, 0.835], [3.505, 5.641, 8.513], [7.241, 3.113, 10.41], [2.0, 10.844, 4.563], [6.716, 10.633, 2.748], [7.631, 4.427, 3.614], [9.1, 5.008, 9.971], [8.704, 9.31, 3.308], [10.94, 6.466, 2.894], [7.267, 4.492, 8.141], [8.994, 7.143, 4.323], [9.187, 2.712, 8.685], [6.545, 1.1, 0.854], [1.481, 7.022, 1.21], [5.491, 1.154, 9.696], [6.183, 8.452, 8.918], [2.344, 9.665, 1.061], [9.455, 2.552, 3.751], [10.622, 1.845, 10.661], [1.882, 1.147, 10.521], [5.953, 11.124, 6.956], [8.599, 0.498, 4.928], [0.762, 8.947, 10.331], [3.919, 8.353, 10.489], [2.259, 6.86, 3.871], [5.018, 9.961, 0.921], [10.947, 0.635, 3.829], [4.412, 0.773, 2.405], [8.834, 9.775, 7.23], [7.175, 8.667, 5.26], [10.382, 0.26, 8.617], [11.099, 10.959, 6.214], [1.409, 6.999, 8.667], [10.418, 6.443, 0.464], [2.877, 2.866, 3.828], [0.183, 11.1, 0.706], [7.981, 3.201, 5.924], [2.981, 5.179, 1.935], [10.05, 7.398, 9.347], [3.761, 1.189, 7.558], [5.585, 2.846, 4.087], [3.629, 10.333, 6.343], [4.115, 0.953, 4.755], [3.61, 8.045, 7.944]], "P": [[0.709, 1.346, 0.219], [4.14, 2.713, 7.621], [2.764, 6.762, 7.939], [9.707, 6.376, 5.496], [8.141, 10.297, 2.212], [3.549, 10.739, 4.806], [9.443, 0.991, 3.846], [11.159, 7.115, 1.609], [7.809, 8.151, 4.024], [4.578, 11.037, 7.424]], "Si": [[9.593, 1.341, 9.488], [0.735, 0.502, 5.132], [4.651, 8.707, 9.064], [6.757, 3.895, 6.751], [6.079, 4.39, 4.113], [5.621, 0.071, 1.654], [3.765, 8.956, 0.774], [9.249, 6.534, 10.48], [0.796, 9.626, 0.576], [8.208, 3.846, 9.334], [0.255, 8.113, 9.048], [4.308, 2.126, 3.334], [6.797, 1.509, 10.472], [4.549, 4.673, 1.709], [1.497, 6.208, 5.152], [10.284, 10.304, 7.467], [2.194, 3.176, 5.261], [8.72, 3.745, 4.586], [2.646, 6.706, 2.301]]}}, "run_times": ["melt and quench on the learned potential PET-MAD-S 1.6 (with VASP's single points, to correct its pressure), 6 runs (101 to 104 atoms): 7,236 to 11,469 s each on 4 vCPUs (AMD EPYC).", "r²SCAN+rVV10 relaxation in VASP, 6 runs (101 to 104 atoms): 268 to 1,427 s each on 16 vCPUs (AMD EPYC, Intel Xeon).", "r²SCAN response to a field in VASP, 4 runs (101 to 102 atoms): 631 to 1,847 s each on 16 vCPUs (AMD EPYC, Intel Xeon).", "r²SCAN response to a field in VASP (again, by damped steps, as the Born charges had missed their sum rule), 3 runs (101 to 102 atoms): 1,430 to 2,317 s each on 16 vCPUs (AMD EPYC, Intel Xeon).", "r²SCAN+rVV10 force constants in VASP, 4 runs (101 to 102 atoms): 452 to 843 s each on 16 vCPUs (AMD EPYC, Intel Xeon).", "r²SCAN+rVV10 elastic constants in VASP, 6 runs (101 to 104 atoms): 625 to 1,243 s each on 16 vCPUs (AMD EPYC, Intel Xeon).", "HSE06 levels in VASP, 4 runs (101 to 102 atoms): 145 to 185 s each on 16 vCPUs (AMD EPYC).", "r²SCAN optical spectrum in VASP, 4 runs (101 to 102 atoms): 459 to 785 s each on 16 vCPUs (AMD EPYC, Intel Xeon)."]}